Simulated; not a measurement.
{"formula": "LaFeGe3", "space_group": "I4mm", "property": "surface energy and work function", "of": {"face": "(1 0 0)", "termination": "LaFeGe3, with LaFeGe3 at 2.20 Å beneath it as cut"}, "method": {"name": "r²SCAN on a slab", "program": "dft", "known_error": "In our r²SCAN tests on four faces of Fe and Ni, work functions were 0.25 to 1.0 eV too low, and Fe's mean surface energy matched measurement; other magnets' are untested."}, "notes": ["Those differ slightly, which adds to the error of any difference between the runs, and can by itself fail a check.", "The slab was started in the crystal's magnetic order, and no other was tried at the face.", "The surface stress is rough: in our test on one face of a metal, it went from 0.8 to 1.9 N/m with the mesh and the thickness.", "The moments are sizes, for each element's outermost atoms, however deep those lie. Each is within a sphere whose radius is about 0.4 of its atom's shortest bond, so a change in that bond at the face changes the value by that alone.", "The cut breaks 18.3 La–Ge (3.18 to 3.39 Å), 9.2 La–Fe (3.54 Å), 4.6 Fe–Ge (2.37 Å) and 4.6 Ge–Ge (2.82 Å) bonds per nm², for the two new faces together.", "The slab is bare and stoichiometric. A learned potential (PET-OMat) chose its cut and starting positions, from which r²SCAN relaxed it. A reconstruction may have been missed, and no other thickness was tried.", "The remaining notes are on the crystal's structure and ground state.", "r²SCAN puts the magnetic metals Cr, Fe and Co too low in energy beside many of their compounds, so one that has been made can seem unstable, most of all where that element is among its competing phases.", "r²SCAN can give a metal moments that are too large, or that the real one lacks, and can choose the wrong order."], "values": {"surface_energy_J_per_m2": 0.96, "work_function_eV": 3.74, "tensile_surface_stress_averaged_over_directions_N_per_m": 1.8, "outer_atoms_move_out_from_slab_middle_A": {"Ge": 0.04, "Fe": -0.07, "La": -0.16}, "moment_within_spheres_of_topmost_atoms_μB": {"Fe": 2.69}, "their_moment_within_spheres_in_the_crystal_μB": {"Fe": 1.71}}, "structure": {"cell": {"a": 4.404, "c": 9.913}, "sites": [["La", "2a", 0, 0, 0], ["Fe", "2a", 0, 0, 0.33], ["Ge", "2a", 0, 0, 0.5633], ["Ge", "4b", 0, 0.5, 0.2404]], "relaxed_in": "r²SCAN", "starting_structure": "a measured one from the Crystallography Open Database", "slab": {"atoms": 25, "thickness_A": 11.0, "surface_cell": {"a": 4.4, "b": 9.91, "gamma": 90.0}}}, "ground_state": {"method": "r²SCAN", "program": "dft", "energy_above_hull_meV_per_atom": 32, "magnetic_order": "ferromagnetic"}, "run_times": {"this_property": ["The learned potential PET-OMat, first guess at the structure, which DFT may not use (5 atoms): 6 s on 4 vCPUs (AMD EPYC).", "The learned potential PET-OMat, screening and relaxations of candidate slabs, 3 runs (at most 96 atoms): from 28 s (1 face) to 2.0 min (12 faces) on 16 vCPUs (AMD EPYC), summing to 3.1 min.", "r²SCAN relaxation in a fixed cell, 3 runs (spin-polarised, cell with vacuum): from 31 s (15 atoms, 81 k-points, 4 steps) to 4.7 min (30 atoms, 35 k-points, 6 steps) on 16 vCPUs (AMD EPYC), summing to 7.7 min.", "r²SCAN single point, 8 runs (spin-polarised): from 32 s (15 atoms, 169 k-points, cell with vacuum) to 6.2 min (30 atoms, 70 k-points, cell with vacuum) on 16 vCPUs (AMD EPYC), summing to 18 min.", "r²SCAN relaxation in a fixed cell (15 atoms, 81 k-points, spin-polarised, cell with vacuum, 5 steps): 6.0 min on 16 vCPUs (AMD EPYC).", "Together these used 9.3 vCPU-hours.", "These runs were for 4 cuts of its faces together."]}}